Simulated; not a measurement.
{"formula": "Ru2CrAl", "space_group": "Fm-3m", "property": "orbital make-up of the electronic states", "method": {"name": "r²SCAN, with Löwdin's projections of the states", "program": "our DFT code", "known_error": "In our tests on 61 crystals, our DFT code and VASP agreed within 0.05 eV on a centre and 1 point on a share nine times in ten, but another choice of orbitals often changes a share by 10 to 60% of itself, and typically moves a centre by 0.1 eV, or by 0.3 for an early metal's d and 0.7 for a metal's p."}, "notes": ["Our DFT code projects the states on free atoms' orbitals, made orthogonal by Löwdin's method, and our own script averages over energy, so counts and shares are approximate.", "A shell's centre is the mean energy of the middle 80% of its filled states, over all its element's atoms, and its marks are the means around their 10% and 90% points. Its count includes its share of the bonds, so a formally empty shell has one too.", "Energies are from the Fermi level, and states are counted down to −12 eV, or −17 for Cr 3d and Al 3p. A shell may have gaps between its marks, so its centre is a mean and needn't be a level. Weight in a distant band can pull a mark far out, and the centre too.", "Densities of states are of both spins, and are converged to about 5%, except beside narrow peaks and in dips. Those at the Fermi level are averaged over about 0.1 eV, so beside a steep edge they take in its tail.", "The rest of the states lies in shells that aren't named, such as most elements' outer s, or in no orbital, as between the atoms. Most metals' empty p shells aren't projected on, so their neighbours' counts and shares take in part of that weight.", "The remaining notes are on the crystal's structure and ground state.", "r²SCAN puts the magnetic metals Cr, Fe and Co too low in energy beside many of their compounds, so one that has been made can seem unstable, most of all where that element is among its competing phases.", "r²SCAN can give a metal moments that are too large, or that the real one lacks, and can choose the wrong order."], "structure": {"cell": {"a": 5.938}, "sites": [["Ru", "8c", 0.25, 0.25, 0.25], ["Cr", "4a", 0, 0, 0], ["Al", "4b", 0.5, 0.5, 0.5]], "relaxed_in": "r²SCAN", "starting_structure": "a calculated one from the Open Quantum Materials Database"}, "values": {"filled_shells": {"Ru 4d": {"electrons_per_atom": 7.4, "centre_eV": -2.55, "lower_mark_eV": -4.7, "upper_mark_eV": -0.7}, "Cr 3d": {"electrons_per_atom": 4.9, "centre_eV": -2.22, "lower_mark_eV": -4.5, "upper_mark_eV": -0.3}, "Al 3p": {"electrons_per_atom": 2.2, "centre_eV": -3.43, "lower_mark_eV": -5.6, "upper_mark_eV": -0.7}}, "states_at_the_fermi_level_per_eV_per_atom": 0.72, "mean_states_per_eV_per_atom_in_ranges_from_the_fermi_level": {"−1.5 to 0 eV": 1.08, "−0.3 to 0 eV": 1.06, "0 to 0.3 eV": 0.8, "0 to 1.5 eV": 0.63}, "shares_at_the_fermi_level_percent": {"Cr 3d": 44, "Ru 4d": 43, "Al 3p": 8, "the rest": 5}, "states_at_the_fermi_level_per_eV_per_atom_of_its_element": {"Ru 4d": 0.62, "Cr 3d": 1.28, "Al 3p": 0.22}}, "ground_state": {"method": "r²SCAN", "program": "our DFT code", "energy_above_hull_meV_per_atom": 6, "magnetic_order": "antiferromagnetic"}, "notes_on_the_results": {"notes": ["Within 1.5 eV of the Fermi level the density of states, per eV and atom and averaged over about 0.1 eV, is highest (1.73) at the lower end of that range. Within 1.5 eV of the Fermi level it is lowest (0.034) at +0.50 eV.", "The remaining notes are on the crystal's structure and ground state.", "The crystal lies 6 meV per atom above another structure of this formula, one from OQMD in space group P4/mmm."]}, "run_times": {"this_property": ["Our DFT code, r²SCAN single point with density of states (16 atoms, 7×7×7 k-mesh, 13×13×13 k-mesh for the density of states, spin-polarised): 1.9 min on 16 vCPUs (Intel Xeon)."]}}